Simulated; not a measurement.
{"formula": "C13H6F5N", "space_group": "P-1", "property": "Bader charges", "method": {"name": "r²SCAN+rVV10, with Bader's analysis of the density", "program": "our DFT code", "known_error": "In our tests on over 100 crystals, our DFT code's and VASP's mean charges of an element differed by 0.01 e in the median, and by about 0.3 e at most, in perchlorates, where our DFT code's match a calculation with all the electrons."}, "notes": ["Sites are numbered by element in the order of the structure's list, and are given only where an element's atoms differ by 0.05 e or more.", "A Bader charge is not an oxidation state: in a salt it's usually smaller, and in an alloy it also counts how the atoms share the space.", "Our own script averages the atoms' charges, and gives any maximum of the density on a bond between two like atoms of a non-metal or metalloid to those atoms.", "The remaining notes are on the crystal's structure and ground state.", "In a crystal of molecules, the gap in r²SCAN+rVV10 was typically 35 to 45% narrower than by G₀W₀ in our tests."], "structure": {"cell": {"a": 5.565, "b": 9.189, "c": 10.671, "alpha": 69.23, "beta": 82.59, "gamma": 82.9}, "sites": [["C", "2i", 0.0008, 0.3059, 0.1119], ["C", "2i", 0.0316, 0.0635, 0.6339], ["C", "2i", 0.0353, 0.8231, 0.1912], ["C", "2i", 0.0493, 0.1941, 0.9258], ["C", "2i", 0.0701, 0.717, 0.0051], ["C", "2i", 0.1058, 0.5733, 0.7149], ["C", "2i", 0.1087, 0.0827, 0.7451], ["C", "2i", 0.1089, 0.3615, 0.3431], ["C", "2i", 0.1544, 0.6004, 0.828], ["C", "2i", 0.2146, 0.2415, 0.1746], ["C", "2i", 0.2536, 0.7513, 0.2462], ["C", "2i", 0.268, 0.2669, 0.2877], ["C", "2i", 0.3148, 0.7775, 0.3578], ["H", "2i", 0.1417, -0.0096, 0.5835], ["H", "2i", 0.2207, 0.129, 0.9558], ["H", "2i", 0.2419, 0.6539, 0.0378], ["H", "2i", 0.2797, 0.0243, 0.7826], ["H", "2i", 0.3763, 0.6762, 0.2037], ["H", "2i", 0.4829, 0.7227, 0.4018], ["N", "2i", 0.1777, 0.8688, 0.4178], ["F", "2i", 0.1625, 0.3887, 0.4497], ["F", "2i", 0.2643, 0.4853, 0.6619], ["F", "2i", 0.363, 0.532, 0.8814], ["F", "2i", 0.3786, 0.1513, 0.1256], ["F", "2i", 0.473, 0.202, 0.3438]], "relaxed_in": "r²SCAN+rVV10", "starting_structure": "a measured one from the Crystallography Open Database"}, "values": {"mean_charges_e": {"C": 0.32, "H": 0.08, "N": -1.28, "F": -0.67}, "charges_of_unlike_sites_e": {"C1": 0.09, "C2": 0.53, "C3": -0.01, "C4": -0.01, "C5": -0.03, "C6": 0.66, "C7": -0.05, "C8": 0.67, "C9": 0.57, "C10": 0.59, "C11": -0.05, "C12": 0.66, "C13": 0.56, "H1": 0.11, "H2": 0.07, "H3": 0.07, "H4": 0.07, "H5": 0.06, "H6": 0.08}, "mean_basin_volumes_Å3": {"C": 9.3, "H": 6.2, "N": 15.7, "F": 15.1}}, "ground_state": {"method": "r²SCAN+rVV10", "program": "our DFT code", "energy_above_hull_meV_per_atom": 375, "magnetic_order": "none"}, "notes_on_the_results": {"notes": ["The remaining notes are on the crystal's structure and ground state.", "Its volume ends 9% smaller than in the measured structure from which it began. The calculation leaves out thermal and zero-point expansion."]}, "run_times": {"this_property": ["Our DFT code, r²SCAN+rVV10 single point with Bader charges (50 atoms, 84 k-points): 38 s on 16 vCPUs (Intel Xeon)."]}}